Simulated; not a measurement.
{"formula": "K2Tl3Br5", "space_group": "C2/m", "property": "band gap", "method": {"name": "HSE06, without phonons or spin–orbit coupling, but for the values that name the coupling", "program": "dft", "known_error": "In our tests on ten halides of Tl or Pb, HSE06 without spin–orbit coupling missed the measured gap by 0.3 eV on average, either way."}, "notes": ["HSE06's band edges were sought on its k-mesh, at points where the ground state's bands lie at or near their edges, and where its own levels pointed to a narrower gap. So a place that symmetry doesn't fix is usually taken from those bands, and is only rough.", "The change that spin–orbit coupling makes to the gap is from HSE06 made self-consistent with it.", "In our tests on five halides of Tl or Pb, HSE06's gap with the coupling was 0.4 to 1.0 eV narrower than the measured one.", "Coordinates of k are in the reciprocal axes of the conventional cell."], "structure": {"cell": {"a": 17.171, "b": 4.325, "c": 11.862, "beta": 126.73}, "sites": [["K", "4i", 0.1648, 0, 0.7657], ["Tl", "2a", 0, 0, 0], ["Tl", "4i", 0.3896, 0, 0.6366], ["Br", "2d", 0, 0.5, 0.5], ["Br", "4i", 0.2187, 0, 0.3009], ["Br", "4i", 0.3882, 0, 0.0743]], "relaxed_in": "r²SCAN+rVV10", "starting_structure": "a calculated one from the Alexandria database"}, "values": {"band_gap_eV": 3.19, "gap_type": "indirect", "valence_top_at": "near k = (0, 0.23, 0.5)", "conduction_bottom_at": "zone-boundary point k = (0.5, 0.5, 0)", "least_direct_gap_eV": 3.35, "least_direct_gap_at": "zone-boundary point k = (0.5, 0.5, 0)", "band_gap_with_spin_orbit_eV": 3.03, "least_direct_gap_with_spin_orbit_eV": 3.18}, "ground_state": {"method": "r²SCAN+rVV10", "program": "dft", "energy_above_hull_meV_per_atom": 66, "band_gap_eV": 2.65, "band_gap_with_spin_orbit_eV": 2.49, "magnetic_order": "none"}, "run_times": {"this_property": ["HSE06 single point with band energies, 2 runs (10 atoms): 19 s (36 k-points, bands at 5 k-points) and 22 s (16 k-points, bands at 3 k-points) on 16 vCPUs (Intel Xeon).", "HSE06+SOC single point with band energies (10 atoms, 16 k-points, bands at 3 k-points): 41 s on 16 vCPUs (AMD EPYC).", "Together these used 22 vCPU-minutes."]}}